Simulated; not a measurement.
{"formula": "Sc5SnTe5", "space_group": "C2/m", "property": "optical response and colour of a metal", "method": {"name": "r²SCAN+rVV10", "program": "dft", "known_error": "In our tests on 21 metals, its reflectance near 633 nm missed the measured one by 4 percentage points in the median, but by 19 to 28 in copper, TiN and AuAl₂, and in an earlier test by 38 in VN."}, "notes": ["The spectrum is that of independent particles, without local fields or spin–orbit coupling. The free electrons' damping isn't calculated, but taken as 0.1 eV. The transitions between bands are smeared by 0.1 eV, and their lifetimes, which would smooth peaks and dips, are left out.", "A reflectance is a flat surface's at normal incidence, and the colour is that of its mirror reflection in daylight. They and ε are means over polarisations. The film is free-standing and has that mean ε, and the sunlight is AM1.5G. The sphere is far smaller than the wavelength, and a value for a range is a mean over photon energy.", "The lowest plasmon is taken as the first energy at which ε₁ rises through zero with an ε₂ under 2, or under 5 if that zero is sharp. The strongest peak of energy loss can lie far higher. Over 8 eV ε₁ often grazes zero, so the plasmon can be many eV wide, and another zero could have counted. Its energy hasn't been tested against measurement."], "values": {"unscreened_plasma_energy_of_free_electrons_eV": 2.57, "least_unscreened_plasma_energy_over_polarisations_eV": 2.4, "polarisation_of_plasmon_and_onset": "in the direction in which the crystal conducts best", "lowest_plasmon_eV": 16.27, "interband_onset_eV": null, "reflectance_percent": {"450 nm": 39, "550 nm": 38, "633 nm": 37, "650 nm": 37}, "permittivity_at_633_nm": {"ε1": 8.7, "ε2": 10}, "interband_ε2": {"0.5 eV": 5.6, "0.75 eV": 5.4, "1 eV": 6.9, "1.25 eV": 10, "1.5 eV": 10, "2 eV": 10, "3 eV": 10, "5 eV": 7.3}, "colour_CIELAB": {"L*": 68, "a*": -1, "b*": -1, "C*": 2}, "sunlight_absorbed_by_an_opaque_piece_percent": 62, "daylight_through_a_10_nm_film_percent": 37, "width_of_hyperbolic_range_eV": 0.0, "absorption_of_a_small_sphere_in_water_um2_per_um3": {"400 to 700 nm": 13, "700 to 1350 nm": 5.3}, "mean_interband_ε2_from_800_to_2500_nm": 7.8}, "structure": {"cell": {"a": 13.05, "b": 5.854, "c": 8.233, "beta": 108.4}, "sites": [["Sc", "2a", 0, 0, 0], ["Sc", "4i", 0.3379, 0, 0.1683], ["Sc", "4i", 0.3378, 0, 0.6699], ["Sn", "2b", 0, 0.5, 0], ["Te", "2d", 0, 0.5, 0.5], ["Te", "4i", 0.1671, 0, 0.3358], ["Te", "4i", 0.1671, 0, 0.8317]], "relaxed_in": "r²SCAN+rVV10", "starting_structure": "a calculated one from the Alexandria database"}, "ground_state": {"method": "r²SCAN+rVV10", "program": "dft", "energy_above_hull_meV_per_atom": 19, "magnetic_order": "none"}, "notes_on_the_results": {"notes": ["The free electrons' plasma energy is 2.57 eV (2.8 along b, 2.5 at 45° from c and 2.4 at 27° from a). The plasmon is given for light polarised in the direction in which the crystal conducts best. That polarisation's ε₁ first rises through zero at 0.67 eV, but with an ε₂ of 5.0 that is too damped to count as a plasmon. With such a loss a zero counts only if its width is under a fifth of its energy, and this one's width is 0.16 eV, which depends on the assumed damping. The lowest zero that is sharp, or has little loss, is the plasmon at 16.27 eV.", "Up to 8 eV, the mean ε₂ of the transitions between bands has a local peak of 12 at 2.6 eV. For light polarised in the direction in which the crystal conducts best, the ε₂ of the transitions between bands is already over 1 at 0.3 eV, the lowest energy that is looked at, so no onset is given. A clear window, in which it stays under 1 just above the plasmon, is looked for only where the plasmon lies under 5 eV.", "At 633 nm, depending on the polarisation, the reflectance runs from 36 to 39%, a contrast of 3 points.", "Between 0.5 and 5 eV, a small sphere of it in water absorbs with its most prominent peak at 0.63 eV, where its cross-section for each volume is 10 μm² per μm³ and ε is −3.1 + 5.1i for the polarisation that absorbs most. By 5 eV that cross-section has risen further, to 51. The sphere's plasmon needs ε₁ near −3.5 and a small ε₂.", "From 6.44 eV to 6.74 eV, ε₁ is negative for one polarisation and positive for another, and that is the widest of several such stretches. But to count as hyperbolic it has to be larger in size than ε₂ in both, and no such range is 0.05 eV wide. Within that stretch it comes nearest at 6.52 eV, where ε is −0.54 + 7.2i along b and 0.48 + 6.7i at 16° from a."]}, "run_times": {"this_property": ["r²SCAN+rVV10 single point with independent-particle optics (11 atoms, 240 k-points, 107 empty bands, k·p interpolation between the k-points): 96 min on 4 vCPUs (Intel Xeon Platinum 8259CL)."]}}